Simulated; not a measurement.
{"formula": "Cs3TlTh2Te6", "space_group": "C2/m", "property": "effective masses", "method": {"name": "r²SCAN+rVV10 without spin–orbit coupling or phonons, as the bare bands' conductivity masses, averaged over each edge's carriers at 300 K", "program": "The DFT code and BoltzTraP2 26.3.1", "known_error": "We have no test on the bands of thorium, whose masses depend strongly on the functional."}, "notes": ["A carrier's mass is the harmonic mean over directions.", "The distance to the next band is the least at one k-point, among the states within 0.1 eV of the edge.", "In reality an actinide's 5f bands are much changed by spin–orbit coupling and by correlation, which are left out, so the figures for any edge that is made of them are only a rough guide.", "Coordinates of k are in the reciprocal axes of the conventional cell.", "The remaining notes are on the crystal's structure and ground state.", "Without spin–orbit coupling, a narrow gap in r²SCAN+rVV10 of a compound of Sb, Te, Hg or Tl can be too wide as well as too narrow.", "With spin–orbit coupling a gap in r²SCAN+rVV10 is usually too narrow, so it needn't be nearer the real one than the gap without."], "values": {"electron_mass_mₑ": 0.77, "electron_masses_by_direction_mₑ": {"along b": 0.4, "along c": 0.72, "normal to the bc plane": 32}, "electron_density_of_states_mass_mₑ": 1.3, "effective_density_of_conduction_states_at_300_K_per_cm3": 3.7e+19, "conduction_bottom_at": "zone-boundary point k = (1, 0, 0)", "distance_to_the_next_conduction_band_eV": 0.3, "hole_mass_mₑ": 1.1, "hole_masses_by_direction_mₑ": {"at 5° from the normal to the ab plane": 0.79, "along b": 0.87, "at 5° from a": 4.7}, "hole_density_of_states_mass_mₑ": 1.3, "effective_density_of_valence_states_at_300_K_per_cm3": 3.6e+19, "valence_top_at": "zone-boundary point k = (0, 0, 0.5)", "distance_to_the_next_valence_band_eV": 0.3}, "structure": {"cell": {"a": 22.143, "b": 4.676, "c": 10.467, "beta": 108.08}, "sites": [["Cs", "2a", 0, 0, 0], ["Cs", "4i", 0.3467, 0, 0.6674], ["Tl", "2c", 0, 0, 0.5], ["Th", "4i", 0.3342, 0, 0.1695], ["Te", "4i", 0.17, 0, 0.6328], ["Te", "4i", 0.1797, 0, 0.0502], ["Te", "4i", 0.4751, 0, 0.2517]], "relaxed_in": "r²SCAN+rVV10", "starting_structure": "a calculated one from the Alexandria database"}, "ground_state": {"method": "r²SCAN+rVV10", "program": "dft", "energy_above_hull_meV_per_atom": 9, "magnetic_order": "none"}, "run_times": {"this_property": ["r²SCAN+rVV10 single point with band energies, 5 runs (12 atoms, 20 k-points): from 17 s (bands at 35 k-points) to 87 s (bands at 320 k-points) on 16 vCPUs (Intel Xeon), summing to 3.3 min.", "BoltzTraP2, band interpolation and Boltzmann transport (12 atoms, 4 bands, 447 irreducible k-points): 5 s on 4 vCPUs (AMD EPYC).", "Together these used 53 vCPU-minutes."]}}